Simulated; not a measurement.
{"formula": "ScCo2In", "space_group": "Pmma", "property": "relaxed structure and formation energy", "method": {"name": "r²SCAN", "program": "dft", "known_error": "On magnetic metals in our tests, it missed measured formation enthalpies by 0.08 eV per atom and volumes by 2% on average. Its competing phases and elements may have used any of our builds. Put on one zero, their energies agreed within 0.13 meV per atom in nine of ten, but about one magnetic run in fifty ended in another state."}, "notes": ["A learned potential took the relaxation's first steps, and DFT finished it. No distortion of lower symmetry was looked for, except any that an order of spins or orbitals brings, so the crystal may be unstable against one.", "The hull is built from a list of measured and predicted phases of these elements, in the same method. Most of those were relaxed by a learned potential and then loosely by DFT, which in a few left the potential's cell as it was.", "In our tests the cohesive energies of 22 transition metals missed by 0.4 eV per atom on average, and a compound carries its elements' errors in proportion.", "The states at the Fermi level are averaged over about 0.1 eV.", "A label such as Co1 counts that element's sites, in the structure's order.", "The formation energy is relative to hcp Sc (ferromagnetic in r²SCAN, unlike the real metal; the moments lower that metal by about 40 meV per Sc atom), ferromagnetic fcc Co (lower in r²SCAN than its usual form) and tetragonal In.", "r²SCAN puts the magnetic metals Cr, Fe and Co too low in energy beside many of their compounds, so one that has been made can seem unstable, most of all where that element is among its competing phases. In our tests, the formation energies of CoSb, Co₂P, Zr₂Co, HfCo₂, FeGe, FeSi and Cr₃Si lay about 0.1 to 0.2 eV per atom above measured ones, but those of Pt's alloys with Cr or Fe (CrPt₃, FePt, FePt₃ and Fe₃Pt) lay about as far below.", "r²SCAN can give a metal moments that are too large, or that the real one lacks, and can choose the wrong order."], "caution": "Some of these results are doubtful; see the notes after them.", "values": {"formation_energy_eV_per_atom": -0.279, "energy_above_hull_meV_per_atom": 4, "cohesive_energy_eV_per_atom": 4.25, "band_gap_eV": 0.0, "states_at_fermi_level_per_eV_per_atom": 0.54, "unenhanced_sommerfeld_coefficient_mJ_per_K2_per_mol_of_atoms": 1.28, "density_g_per_cm3": 6.96, "volume_Å3_per_atom": 16.56, "magnetic_order": "antiferromagnetic", "kind_of_order_is_decided_in_this_method": false, "net_moment_μB_per_formula_unit": 0.0, "dimensions_of_bonding": 3, "is_polar": false, "nearest_neighbours_Å": {"Co–Co": 2.39, "Sc–Co": 2.58, "Co–In": 2.75}, "neighbours": {"Sc": "7 Co (1 at 2.58, 2 at 2.76 and 4 at 3.04 Å) and 6 In at 3.16 Å", "Co1": "6 Co (4 at 2.39 and 2 at 2.41 Å), 2 In at 2.81 Å and 4 Sc at 3.04 Å [distorted icosahedron]", "Co2": "6 Co (4 at 2.39 and 2 at 2.71 Å), 3 Sc (1 at 2.58 and 2 at 2.76 Å) and 2 In at 2.75 Å", "In": "4 Co (2 at 2.75 and 2 at 2.81 Å), 2 In at 3.07 Å and 6 Sc at 3.16 Å"}, "shortest_distances_of_other_pairs_Å": {"Sc–Sc": 3.88}, "lowest_mixture_of_other_formulas": [{"formula": "Co", "share_of_atoms": 0.395}, {"formula": "Sc11Co4In9", "space_group": "Cmmm", "share_of_atoms": 0.316, "formation_energy_eV_per_atom": -0.494, "structure_is_from": "Alexandria"}, {"formula": "Sc4Co2In5", "space_group": "P2/m", "share_of_atoms": 0.289, "formation_energy_eV_per_atom": -0.44, "structure_is_from": "OQMD"}], "energy_above_that_mixture_meV_per_atom": 4}, "structure": {"cell": {"a": 4.816, "b": 3.943, "c": 6.977}, "sites": [["Sc", "2e", 0.25, 0, 0.2822], ["Co", "2b", 0, 0.5, 0], ["Co", "2e", 0.25, 0, 0.9117], ["In", "2f", 0.25, 0.5, 0.6364]], "relaxed_in": "r²SCAN", "before_relaxation": {"source": "a calculated one from the Alexandria database", "space_group": "Pmma", "cell": {"a": 4.852, "b": 3.972, "c": 6.886}, "sites": [["Sc", "2e", 0.25, 0, 0.2698], ["Co", "2b", 0, 0.5, 0], ["Co", "2e", 0.25, 0, 0.9063], ["In", "2f", 0.25, 0.5, 0.6371]]}}, "notes_on_the_results": {"notes": ["Learned potentials relaxed some other structures of this formula and put them higher, and DFT didn't calculate them. The nearest is in space group Fm-3m, and is estimated to lie about 90 meV per atom higher.", "The relaxed crystal is itself among the listed phases, one built by analogy.", "The magnetic order is undecided, since the lowest states are too close to rank with confidence."]}, "run_times": {"relaxation_and_ground_state": ["The learned potential PET-OMat, first guess at the structure, which DFT may not use (8 atoms): 9 s on 4 vCPUs (AMD EPYC).", "r²SCAN single point, 9 runs (8 atoms): from 10 s (240 k-points, light settings) to 40 s (240 k-points, spin-polarised, light settings) on 4 vCPUs (AMD EPYC), summing to 3.1 min.", "r²SCAN single point, 17 runs (spin-polarised): from 11 s (16 atoms, 120 k-points, light settings) to 25 s (16 atoms, 147 k-points, light settings) on 16 vCPUs (AMD EPYC), summing to 4.9 min.", "r²SCAN relaxation, 4 runs (spin-polarised): from 18 s (16 atoms, 140 k-points, 5 steps) to 40 s (16 atoms, 144 k-points, 6 steps) on 16 vCPUs (AMD EPYC), summing to 2.0 min.", "r²SCAN single point (8 atoms, 240 k-points, spin-polarised, light settings): 5.2 min on 4 vCPUs (AMD EPYC).", "r²SCAN single point with band energies (16 atoms, 330 k-points, bands at 168 k-points, spin-polarised): 51 s on 16 vCPUs (AMD EPYC).", "Together these used 2.6 vCPU-hours."]}}